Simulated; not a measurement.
{"formula": "Rb4LiF6", "space_group": "Cc", "property": "relaxed structure and formation energy", "method": {"name": "r²SCAN", "program": "dft", "known_error": "On oxides and halides in our tests, it missed measured formation enthalpies by 0.07 eV per atom and volumes by 1% on average. Its competing phases and elements may have used any of our builds. Put on one zero, their energies agreed within 0.13 meV per atom in nine of ten, but about one magnetic run in fifty ended in another state."}, "notes": ["The hull is built from a list of measured and predicted phases of these elements, in the same method. Most of those were relaxed by a learned potential and then loosely by DFT, which in a few left the potential's cell as it was.", "A label such as Rb1 counts that element's sites, in the structure's order.", "The formation energy is relative to bcc Rb, bcc Li and F₂ molecules.", "Our list of phases has no other structure of this formula, so none was compared.", "Where the moments lie on non-metals, the gap in r²SCAN can be far narrower than a hybrid functional's.", "r²SCAN can choose the wrong magnetic order, or give one to a crystal that really has none."], "caution": "Some of these results are doubtful; see the notes after them.", "structure": {"cell": {"a": 13.739, "b": 6.393, "c": 11.419, "beta": 109.65}, "sites": [["Rb", "4a", 0, 0.0424, 0], ["Rb", "4a", 0.0555, 0.415, 0.7769], ["Rb", "4a", 0.2309, 0.3962, 0.598], ["Rb", "4a", 0.3241, -0.0673, 0.4122], ["Li", "4a", 0.2482, 0.0942, 0.1513], ["F", "4a", 0.0271, 0.3787, 0.4862], ["F", "4a", 0.1573, 0.0559, 0.7041], ["F", "4a", 0.179, 0.2144, 0.0037], ["F", "4a", 0.2792, 0.4701, 0.3642], ["F", "4a", 0.3461, 0.2886, 0.2694], ["F", "4a", 0.3604, 0.0643, 0.6544]], "relaxed_in": "r²SCAN", "before_relaxation": {"source": "a calculated one from the Alexandria database", "space_group": "Cc", "cell": {"a": 14.092, "b": 6.702, "c": 13.211, "beta": 121.6}, "sites": [["Rb", "4a", 0, 0.0085, 0], ["Rb", "4a", 0.0775, 0.3748, 0.7981], ["Rb", "4a", 0.255, 0.4632, 0.6394], ["Rb", "4a", 0.3216, 0.0376, 0.4493], ["Li", "4a", 0.2875, 0.0391, 0.1802], ["F", "4a", 0.034, 0.389, 0.5621], ["F", "4a", 0.1915, 0.1001, 0.7198], ["F", "4a", 0.1933, 0.1518, 0.0264], ["F", "4a", 0.2822, 0.4484, 0.4433], ["F", "4a", 0.3809, 0.2325, 0.2951], ["F", "4a", 0.3948, 0.1378, 0.6868]]}}, "values": {"formation_energy_eV_per_atom": -2.617, "energy_above_hull_meV_per_atom": 81, "cohesive_energy_eV_per_atom": 3.51, "band_gap_eV": 0.84, "gap_is_direct": true, "least_direct_gap_eV": 0.84, "density_g_per_cm3": 3.25, "volume_Å3_per_atom": 21.47, "magnetic_order": "ferromagnetic", "kind_of_order_is_decided_in_this_method": false, "net_moment_μB_per_formula_unit": 1.0, "dimensions_of_bonding": 3, "is_polar": true, "nearest_neighbours_Å": {"Li–F": 1.81, "F–F": 2.01, "Rb–F": 2.65}, "neighbours": {"Rb1": "5 F at 2.67 to 2.97 Å", "Rb2": "7 F at 2.74 to 3.22 Å", "Rb3": "7 F at 2.66 to 3.01 Å", "Rb4": "8 F at 2.65 to 3.50 Å and 2 Li at 2.99 and 3.24 Å", "Li": "4 F at 1.81 to 1.99 Å [LiF₄, with angles of 88 to 119°]", "F1": "5 Rb (4 at 2.65 to 2.87 and 1 at 3.22 Å)", "F2, F3 and F5": "1 Li at 1.81 to 1.99 Å and 4 Rb at 2.67 to 3.13 Å", "F4": "1 F at 2.01 Å and 6 Rb (5 at 2.91 to 3.03 and 1 at 3.50 Å)", "F6": "1 Li at 1.84 Å and 4 Rb (3 at 2.70 to 2.77 and 1 at 3.15 Å)"}, "shortest_distances_of_other_pairs_Å": {"Rb–Rb": 3.65}, "lowest_mixture_of_other_formulas": [{"formula": "RbF", "space_group": "Fm-3m", "share_of_atoms": 0.545, "formation_energy_eV_per_atom": -2.87, "structure_is_from": "the Materials Project"}, {"formula": "RbF2", "space_group": "I4/mmm", "share_of_atoms": 0.273, "formation_energy_eV_per_atom": -2.038, "structure_is_from": "Alexandria"}, {"formula": "LiF", "space_group": "Fm-3m", "share_of_atoms": 0.182, "formation_energy_eV_per_atom": -3.171, "structure_is_from": "the Materials Project"}], "energy_above_that_mixture_meV_per_atom": 81}, "notes_on_the_results": {"notes": ["DFT reaches this structure both by itself and after a learned potential has taken the relaxation's first steps. No distortion of lower symmetry was looked for, except any that an order of spins or orbitals brings, so the crystal may be unstable against one.", "The lowest orders that were compared lie within 1 meV per magnetic atom of each other, so in this method the crystal would order only below about 10 K, if at all, unless other pairs of spins couple more strongly.", "The crystal's relaxation moved far from the starting structure.", "The magnetic order is undecided, since the lowest states are too close to rank with confidence.", "The band gap is direct, at the zone-boundary point k = (1, 0, 0). Both edges of the gap belong to the minority spin. The valence bands are as high at a point near k = (0, 0.33, 0), to within 0.01 eV. The conduction bands are as low at the zone-boundary point k = (0.5, 0.5, 0), to within 0.01 eV. Here k is in the reciprocal axes of the conventional cell."]}, "run_times": {"relaxation_and_ground_state": ["The learned potential PET-MAD, first guess at the structure, which DFT may not use (22 atoms): 11 s on 4 vCPUs (AMD EPYC).", "r²SCAN single point, 18 runs (spin-polarised): from 16 s (44 atoms, 24 k-points, light settings) to 68 s (44 atoms, 36 k-points, light settings) on 16 vCPUs, summing to 10 min.", "r²SCAN single point (22 atoms, 48 k-points, light settings): 39 s on 4 vCPUs (Intel Xeon).", "r²SCAN relaxation, 4 runs (22 atoms, spin-polarised): from 13 s (48 k-points, 2 steps) to 2.5 min (81 k-points, 15 steps) on 16 vCPUs, summing to 4.8 min.", "r²SCAN single point, 8 runs (spin-polarised, light settings): from 31 s (22 atoms, 48 k-points) to 1.7 min (44 atoms, 24 k-points) on 16 vCPUs (Intel Xeon), summing to 7.9 min.", "r²SCAN single point with band energies, 2 runs (22 atoms, 98 k-points, spin-polarised): 39 s (bands at 66 k-points) and 72 s (bands at 91 k-points) on 16 vCPUs.", "Together these used 6.7 vCPU-hours."]}}